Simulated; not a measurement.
{"material": "amorphous Ge₁₉Te₆₉Se₁₂", "family": "selector and phase-change alloys", "design": {"base": "Te", "second": "Se", "second_percent": 12, "third": "Ge", "third_percent": 19, "fourth": null, "fourth_percent": 0}, "nominal_atomic_percent": {"Ge": 19.0, "Se": 12.0, "Te": 69.0}, "method": "One cell of this glass, which learned potentials quenched from the melt and DFT then relaxed. One cell's values scatter about the glass's. The melts were cooled under a load, which was chosen to bring six trial glasses near their measured densities. So fast a quench leaves more disorder than a real glass has, and the composition may really crystallise or unmix. VASP then calculated the cells in r²SCAN+rVV10 at one k-point, without spin. A cell counts as relaxed if no force is over 0.15 eV/Å. A learned potential proposes how the ions follow a strain or a field, and directions in which it slides are pinned. That can leave one cell's modulus a fifth too high. The moduli are Voigt's averages, an upper bound. Neighbours are counted within 0.4 Å of the sum of their covalent radii but not across four-membered rings, and their means are over the atoms. The mean bond length averages each kind of bond's median. The formation energy is from the elements' crystals and molecules, whose runs had their own cutoff and k-meshes, with no correction. The electrons' responses are plain r²SCAN's. The spectrum is of independent electrons on a finer mesh, with the empty bands raised by HSE06's shift. Tauc's line is fitted where α is 100,000 to 400,000 per cm. The index is at 1550 nm, from that spectrum alone. The index leaves out the defects' absorption, below the Tauc gap or under 0.25 eV in r²SCAN. A nearly gapless cell's index can be a fifth from the others'.", "check_against_measurements": {"summary": "Against measurements on chalcogenide films and glasses, this method's mean error, and its root-mean-square error in a change, were: density 3% low and 4% (32 cases, and 1 with no value); Young's modulus 14% low and 20% (32 cases); index 7% high and 11% (18 cases); dielectric constant κ 4% high and 24% (8 cases, and 2 with no value); Tauc gap 22% low and 29% (27 cases). Over amorphous materials of all sorts, they were 1% high and 2% for 50 bond lengths, and 1% high and 13% for 53 coordination numbers. Between like materials the Tauc gap did no better than predicting no change. There were too few cases to judge dielectric constant κ. No formation energy or thermal conductivity was compared.", "properties": {"density": {"bar": "met", "least_change_taken_as_resolved": "10%"}, "Young's modulus": {"bar": "missed, with an error in a change of 20%, against a bar of 13% and 44% for predicting no change", "least_change_taken_as_resolved": "22%"}, "refractive index": {"bar": "missed, with an error in a change of 11%, against a bar of 3.5% and 22% for predicting no change", "least_change_taken_as_resolved": "13%"}, "mean bond length": {"bar": "missed, with an error in a change of 2.7% among films, against a bar of 2% and 22% for predicting no change", "least_change_taken_as_resolved": "4%"}, "mean coordination number": {"bar": "missed, with an error in a change of 13% (15% among films), against a bar of 10% and 69% for predicting no change", "least_change_taken_as_resolved": "17%"}}, "failed": {"Tauc gap, between like materials": "an error in a change of 29%, against a bar of 9% and 24% for predicting no change"}}, "atoms_in_the_cell": {"Ge": 19, "Se": 12, "Te": 69}, "density_g_per_cm3": 5.313, "youngs_modulus_gpa": 17.555, "mean_coordination": 2.5, "mean_bond_length_angstrom": 2.668, "formation_energy_ev_per_atom": 0.039, "bulk_modulus_gpa": 13.319, "shear_modulus_gpa": 6.855, "failures": [], "structure_from_the_learned_potential": {"cubic_cell_side_angstrom": 15.05, "positions_angstrom": {"Ge": [[5.327, 0.514, 5.059], [5.88, 9.705, 11.001], [0.22, 13.577, 11.595], [4.189, 11.312, 4.882], [2.529, 4.056, 3.963], [14.646, 10.349, 12.331], [4.621, 6.273, 11.487], [12.424, 3.926, 11.718], [6.317, 9.189, 7.388], [5.718, 3.523, 10.654], [12.165, 15.048, 3.179], [8.938, 0.171, 5.217], [5.582, 11.138, 2.824], [14.599, 0.679, 8.711], [0.134, 5.359, 14.001], [13.727, 11.991, 8.584], [5.709, 3.712, 14.641], [3.683, 6.803, 5.897], [9.564, 3.166, 6.356]], "Se": [[5.348, 7.076, 7.684], [3.915, 8.417, 10.707], [7.633, 9.206, 9.401], [8.335, 2.338, 4.455], [3.668, 4.616, 10.061], [13.357, 2.663, 8.413], [7.063, 13.847, 5.59], [0.237, 0.043, 6.479], [6.902, 5.57, 11.195], [0.631, 6.54, 0.939], [10.204, 13.821, 3.764], [13.157, 14.093, 9.72]], "Te": [[7.105, 8.536, 4.979], [4.969, 12.186, 10.84], [13.189, 8.228, 12.139], [12.38, 9.983, 5.407], [13.843, 12.293, 5.794], [1.969, 12.657, 13.931], [7.292, 6.673, 1.051], [4.367, 1.752, 1.211], [2.694, 2.335, 7.916], [1.726, 6.15, 7.786], [14.965, 8.189, 7.787], [1.957, 10.041, 2.175], [0.623, 6.788, 11.852], [9.13, 8.012, 12.321], [3.284, 13.732, 4.308], [13.39, 12.384, 13.297], [11.263, 6.91, 9.377], [10.709, 10.005, 0.432], [0.031, 1.371, 13.138], [10.386, 0.855, 7.313], [4.508, 9.175, 1.473], [14.471, 4.326, 10.129], [10.872, 10.223, 12.643], [12.757, 1.872, 4.961], [9.074, 13.395, 0.611], [14.718, 0.044, 0.542], [4.775, 12.787, 13.584], [7.365, 0.533, 1.322], [13.379, 9.763, 0.944], [10.256, 4.512, 10.363], [1.933, 1.976, 2.524], [0.751, 11.179, 10.097], [10.699, 8.202, 3.319], [11.567, 10.578, 9.275], [1.772, 9.885, 13.707], [14.091, 7.779, 5.112], [1.661, 0.982, 10.187], [13.181, 7.164, 1.994], [4.955, 13.465, 1.793], [5.955, 5.318, 3.191], [4.426, 4.078, 5.731], [8.016, 12.964, 9.159], [3.952, 5.857, 13.996], [8.045, 10.588, 3.389], [10.037, 6.93, 6.889], [2.092, 13.416, 7.13], [0.301, 4.696, 5.175], [8.858, 4.03, 13.922], [13.861, 13.148, 2.884], [1.902, 3.474, 13.613], [9.22, 2.716, 1.284], [10.111, 12.147, 7.509], [12.125, 1.196, 0.861], [4.478, 0.274, 7.717], [3.346, 5.911, 2.319], [13.942, 3.47, 2.975], [4.905, 11.411, 7.403], [11.428, 4.827, 5.627], [12.607, 4.979, 14.093], [9.594, 13.87, 11.196], [9.427, 5.849, 2.644], [9.039, 1.751, 12.289], [6.829, 9.038, 13.38], [7.887, 4.662, 7.656], [2.129, 9.786, 4.927], [5.363, 1.896, 12.61], [11.886, 1.437, 12.31], [8.039, 12.623, 13.256], [6.907, 2.184, 8.75]]}}, "structure_relaxed_by_dft": {"cubic_cell_side_angstrom": 15.152, "positions_angstrom": {"Ge": [[5.521, 0.456, 5.095], [5.939, 9.71, 11.055], [0.353, 13.739, 11.72], [4.1, 11.269, 4.86], [2.446, 4.037, 4.007], [14.691, 10.487, 12.357], [4.701, 6.204, 11.56], [12.502, 3.964, 11.861], [6.357, 9.111, 7.431], [5.697, 3.451, 10.594], [12.455, 15.077, 3.311], [9.131, 0.085, 5.183], [5.533, 11.178, 2.821], [14.81, 0.762, 8.764], [0.202, 5.421, 14.35], [13.654, 12.31, 8.715], [5.653, 3.428, 14.663], [3.786, 6.782, 5.917], [9.696, 3.103, 6.41]], "Se": [[5.391, 7.011, 7.792], [3.997, 8.364, 10.851], [7.681, 9.187, 9.46], [8.553, 2.275, 4.45], [3.655, 4.599, 10.118], [13.708, 2.881, 8.424], [7.245, 13.863, 5.462], [0.286, 0.055, 6.528], [6.955, 5.459, 11.144], [0.571, 6.223, 1.373], [10.446, 13.862, 3.748], [13.237, 14.455, 9.831]], "Te": [[7.132, 8.446, 5.011], [4.828, 12.129, 10.85], [13.286, 8.289, 12.397], [12.402, 10.141, 5.433], [13.884, 12.433, 5.936], [1.972, 12.745, 13.945], [7.289, 6.666, 1.148], [4.091, 1.689, 1.537], [2.859, 2.374, 7.94], [1.773, 6.168, 7.744], [0.154, 8.392, 7.743], [1.91, 10.166, 2.109], [0.805, 7.1, 12.377], [9.214, 8.01, 12.656], [3.436, 13.834, 4.382], [13.566, 12.587, 13.37], [11.48, 7.071, 9.399], [10.985, 10.48, 0.473], [15.029, 1.436, 13.224], [10.486, 0.747, 7.341], [4.432, 9.246, 1.44], [14.604, 4.297, 10.325], [10.913, 10.259, 12.809], [12.901, 1.908, 5.023], [9.139, 13.719, 0.28], [14.879, 0.058, 0.522], [4.742, 12.882, 13.496], [7.438, 0.623, 1.237], [13.596, 9.897, 0.965], [10.388, 4.81, 10.593], [1.705, 1.768, 2.831], [0.618, 11.357, 10.104], [10.639, 8.191, 3.382], [11.618, 10.754, 9.382], [1.741, 9.82, 13.569], [14.167, 7.934, 5.149], [1.785, 0.982, 10.213], [13.098, 7.385, 2.127], [4.957, 13.555, 1.843], [6.025, 5.177, 3.201], [4.434, 4.019, 5.705], [8.005, 12.936, 9.152], [4.168, 5.73, 14.085], [7.972, 10.577, 3.474], [10.109, 6.869, 6.988], [2.182, 13.58, 7.202], [0.267, 4.813, 5.265], [8.364, 4.228, 14.0], [14.302, 13.322, 3.046], [1.803, 3.461, 13.719], [9.161, 2.848, 1.153], [10.005, 11.936, 7.466], [12.342, 1.141, 0.999], [4.607, 0.247, 7.785], [3.393, 5.725, 2.233], [13.989, 3.645, 3.044], [5.048, 11.377, 7.303], [11.535, 4.809, 5.698], [12.774, 5.061, 14.224], [9.577, 14.319, 10.921], [9.491, 5.808, 2.651], [8.869, 1.962, 12.244], [6.926, 9.262, 13.456], [7.996, 4.629, 7.656], [1.925, 9.828, 4.87], [5.334, 1.768, 12.515], [11.648, 1.596, 12.584], [8.209, 12.932, 13.016], [6.97, 2.117, 8.703]]}}, "run_times": ["melt and quench on a learned NEP in LAMMPS, and an anneal on PET-MAD-S 1.6, 6 runs (100 atoms): 1,133 to 1,235 s each on 4 vCPUs (AMD EPYC).", "r²SCAN+rVV10 relaxation in VASP, 6 runs (100 atoms): 718 to 2,584 s each on 16 vCPUs (AMD EPYC, Intel Xeon).", "r²SCAN response to a field in VASP, with no result, 2 runs: 117 to 197 s each on 16 vCPUs (AMD EPYC).", "r²SCAN+rVV10 elastic constants in VASP, 6 runs (100 atoms): 1,131 to 1,617 s each on 16 vCPUs (AMD EPYC, Intel Xeon).", "HSE06 levels in VASP, 4 runs (100 atoms): 189 to 345 s each on 16 vCPUs (AMD EPYC, Intel Xeon).", "r²SCAN optical spectrum in VASP, 4 runs (100 atoms): 601 to 1,126 s each on 16 vCPUs (AMD EPYC).", "r²SCAN response to a field in VASP, 2 runs (100 atoms): 4,949 to 7,844 s each on 16 vCPUs (AMD EPYC).", "r²SCAN+rVV10 force constants in VASP (100 atoms): 817 s on 16 vCPUs (AMD EPYC)."]}